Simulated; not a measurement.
{"material": "amorphous HfO₂ on SiGe₃", "family": "amorphous insulators on silicon, germanium and other cubic channels", "design": {"channel": "SiGe3", "host": "Hf", "guest": null, "share": 0.4, "nitrogen": 0}, "what": "one periodic stack of amorphous HfO₂ and SiGe₃(001), with two interfaces", "formula": "Hf39Ge64O94Si24", "method": "A stack is periodic, with two abrupt interfaces on SiGe₃(001), and has no native oxide, interlayer, hydrogen or fixed charge. The insulator has just enough extra anions to take the electrons of the faces' cut bonds. The channel is an unstrained, ordered cell of eight atoms, and not a random alloy. The insulator was melted and quenched between the faces by the learned potential PET-MAD, with every mass set to 25 u, under restraints that keep the channel whole, its back bonds free of anions, the anions apart and the film unpolarised. Then r²SCAN relaxed it for up to about eight steps at one k-point, with the channel's inner planes held, and lined up the two sides by the potentials at their atoms. The insulator's edges are medians over 6 cells of the glass alone, which PET-MAD quenched and r²SCAN relaxed. They are from PBE0 with 1/ε∞ of exact exchange, in one snapshot of PET-MAD's zero-point and 300 K vibrations. The channel's edges are HSE06's at r²SCAN's lattice, with the valence edge raised as spin–orbit coupling raises r²SCAN's. The code is our DFT code, but for the channel's lattice and spin–orbit shift and the glass's ε∞, which are VASP's.", "check_against_measurements": {"summary": "This method failed its check, against internal photoemission from one group on 12 channels and photoemission from seven groups on silicon. Between channels, a change in the insulator's conduction edge over the channel's valence edge was 0.68 eV off (root mean square), where 0.5 was allowed and predicting no change gives 0.70. A change of insulator was 0.69 eV off for electrons, against 0.64, and 0.87 for holes, against 0.92. Without silica, both were about twice as far off as predicting no change. Against internal photoemission, the conduction edges of insulators other than silica lay 0.5 eV too low on silicon, on average, and 0.5 eV too high on germanium. Barriers for holes were 0.7 eV too high on average, and Al₂O₃'s and HfO₂'s on silicon 0.9 to 2.3 eV too high. Nine of the alloy channels weren't compared, SiGe among them. The channel's gap, which the barrier for electrons subtracts, is unchecked, as are the density, the permittivity and the bonds.", "properties": {}}, "caveats": ["The potential feels no long-range field, and it sets where the ions near the interface end up, and so the interface's dipole. Melting eight pairs again in r²SCAN moved their mean barriers by up to 0.7 eV, and the standard errors leave that out.", "A stack has a gap if r²SCAN gives it over 0.3 eV at its one k-point. The others are averaged in, and the mean is unsound if they are the majority.", "By our own rule, a cell is partly crystallised if its cations' strongest Bragg peak is over half a perfect crystal's. Glassy ones have 0.15 to 0.4 of it, and some lie between.", "The hybrid's gaps of these glasses can miss those of real films by about 2 eV either way. Silica's is 9.9 eV against a measured 8.9 (Afanas'ev and Stesmans, 2000)."], "this_stack": {"electron_barrier_ev": 2.907, "hole_barrier_ev": 2.509, "r2scan_gap_at_one_k_point_ev": 0.433}, "mean_of_all_stacks": {"electron_barrier_ev": 2.486, "hole_barrier_ev": 2.929, "percent_with_a_gap": 100.0}, "partly_crystallised": false, "strongest_bragg_peak_of_the_cations": 0.259, "mean_atom_of_the_channel_faces": {"bonds_to_insulator_anions": 2.0, "bonds_to_insulator_cations": 0.0, "bonds_along_the_face": 0.0, "share_with_under_four_bonds": 0.062}, "largest_force_left_ev_angstrom": 0.116, "quench_ps": 13.8, "structure_from_learned_potential": {"lattice_angstrom": [[11.229, 0.0, 0.0], [0.0, 11.229, 0.0], [0.0, 0.0, 29.854]], "sites_fractional": [["Ge", 0.9985, 0.9905, 0.4673], ["Ge", 0.2776, 0.288, 0.4704], ["Ge", 0.9806, 0.4583, 0.4642], ["Ge", 0.2181, 0.7112, 0.4818], ["Ge", 0.5139, 0.9954, 0.4573], ["Ge", 0.7425, 0.2278, 0.4649], ["Ge", 0.4943, 0.5032, 0.4662], ["Ge", 0.7903, 0.7643, 0.4748], ["Ge", 0.3667, 0.1257, 0.423], ["Ge", 0.3639, 0.6336, 0.4237], ["Ge", 0.8756, 0.1134, 0.4186], ["Ge", 0.8789, 0.619, 0.4232], ["Si", 0.1351, 0.3752, 0.4186], ["Si", 0.1421, 0.87, 0.427], ["Si", 0.6276, 0.3755, 0.4233], ["Si", 0.6404, 0.8574, 0.4209], ["Si", 0.2457, 0.9982, 0.3772], ["Si", 0.2521, 0.5039, 0.3752], ["Si", 0.7481, 0.9927, 0.3749], ["Si", 0.7488, 0.4986, 0.3772], ["Ge", 0.0022, 0.2487, 0.3761], ["Ge", 0.0079, 0.7537, 0.3788], ["Ge", 0.5002, 0.2517, 0.3773], ["Ge", 0.5006, 0.7467, 0.3766], ["Ge", 0.1264, 0.1236, 0.3291], ["Ge", 0.3736, 0.3764, 0.3291], ["Ge", 0.1264, 0.6236, 0.3291], ["Ge", 0.3736, 0.8764, 0.3291], ["Ge", 0.6264, 0.1236, 0.3291], ["Ge", 0.8736, 0.3764, 0.3291], ["Ge", 0.6264, 0.6236, 0.3291], ["Ge", 0.8736, 0.8764, 0.3291], ["Ge", 0.0014, 0.9986, 0.2811], ["Ge", 0.2486, 0.2514, 0.2811], ["Ge", 0.0014, 0.4986, 0.2811], ["Ge", 0.2486, 0.7514, 0.2811], ["Ge", 0.5014, 0.9986, 0.2811], ["Ge", 0.7486, 0.2514, 0.2811], ["Ge", 0.5014, 0.4986, 0.2811], ["Ge", 0.7486, 0.7514, 0.2811], ["Ge", 0.3736, 0.1236, 0.234], ["Ge", 0.3736, 0.6236, 0.234], ["Ge", 0.8736, 0.1236, 0.234], ["Ge", 0.8736, 0.6236, 0.234], ["Si", 0.1264, 0.3764, 0.234], ["Si", 0.1264, 0.8764, 0.234], ["Si", 0.6264, 0.3764, 0.234], ["Si", 0.6264, 0.8764, 0.234], ["Si", 0.2486, 0.9986, 0.1881], ["Si", 0.2486, 0.4986, 0.1881], ["Si", 0.7486, 0.9986, 0.1881], ["Si", 0.7486, 0.4986, 0.1881], ["Ge", 0.0014, 0.2514, 0.1881], ["Ge", 0.0014, 0.7514, 0.1881], ["Ge", 0.5014, 0.2514, 0.1881], ["Ge", 0.5014, 0.7514, 0.1881], ["Ge", 0.1264, 0.1236, 0.1411], ["Ge", 0.3736, 0.3764, 0.1411], ["Ge", 0.1264, 0.6236, 0.1411], ["Ge", 0.3736, 0.8764, 0.1411], ["Ge", 0.6264, 0.1236, 0.1411], ["Ge", 0.8736, 0.3764, 0.1411], ["Ge", 0.6264, 0.6236, 0.1411], ["Ge", 0.8736, 0.8764, 0.1411], ["Ge", 0.0007, 0.0015, 0.0907], ["Ge", 0.2492, 0.2483, 0.0917], ["Ge", 0.0046, 0.5004, 0.0926], ["Ge", 0.2431, 0.7532, 0.0906], ["Ge", 0.4987, 0.0038, 0.0914], ["Ge", 0.7455, 0.2543, 0.0892], ["Ge", 0.5051, 0.501, 0.0915], ["Ge", 0.7458, 0.7511, 0.0926], ["Ge", 0.3704, 0.1242, 0.0416], ["Ge", 0.371, 0.6213, 0.0465], ["Ge", 0.8677, 0.1197, 0.0419], ["Ge", 0.8777, 0.6282, 0.0469], ["Si", 0.1338, 0.3805, 0.0456], ["Si", 0.1266, 0.8856, 0.041], ["Si", 0.6308, 0.3894, 0.0398], ["Si", 0.6208, 0.8755, 0.0458], ["Si", 0.2718, 0.9803, 0.9926], ["Si", 0.272, 0.4834, 0.9986], ["Si", 0.7507, 0.9769, 0.9974], ["Si", 0.7857, 0.4954, 0.9959], ["Ge", 0.9975, 0.2634, 0.9997], ["Ge", 0.9704, 0.7808, 0.9975], ["Ge", 0.477, 0.2787, 0.9972], ["Ge", 0.4751, 0.7675, 0.9998], ["Hf", 0.7187, 0.1908, 0.6428], ["Hf", 0.3764, 0.1937, 0.8219], ["O", 0.5456, 0.1181, 0.7694], ["O", 0.6055, 0.5056, 0.7791], ["O", 0.771, 0.583, 0.9537], ["O", 0.7654, 0.8428, 0.6716], ["O", 0.013, 0.86, 0.5876], ["O", 0.7111, 0.0585, 0.5974], ["O", 0.498, 0.9533, 0.514], ["O", 0.4133, 0.6715, 0.8061], ["O", 0.6584, 0.0524, 0.6857], ["O", 0.2689, 0.2049, 0.8708], ["O", 0.9528, 0.5032, 0.9017], ["O", 0.9928, 0.9918, 0.9051], ["O", 0.002, 0.7232, 0.9437], ["O", 0.5413, 0.2694, 0.8478], ["O", 0.5313, 0.2175, 0.9475], ["O", 0.7913, 0.7112, 0.5305], ["Hf", 0.5149, 0.6791, 0.8845], ["O", 0.4935, 0.8255, 0.6734], ["Hf", 0.3576, 0.8949, 0.5673], ["O", 0.9212, 0.6924, 0.7418], ["Hf", 0.1387, 0.4269, 0.5697], ["O", 0.0708, 0.3776, 0.7814], ["Hf", 0.9601, 0.699, 0.5804], ["O", 0.5471, 0.497, 0.6093], ["O", 0.5929, 0.7416, 0.6041], ["O", 0.6678, 0.6101, 0.7031], ["O", 0.036, 0.2415, 0.9417], ["O", 0.3145, 0.7714, 0.5222], ["Hf", 0.834, 0.6711, 0.6791], ["O", 0.5394, 0.2264, 0.6382], ["Hf", 0.7405, 0.4265, 0.7353], ["O", 0.2479, 0.1571, 0.7737], ["O", 0.0328, 0.686, 0.8632], ["Hf", 0.5917, 0.0917, 0.547], ["Hf", 0.1454, 0.1321, 0.5626], ["O", 0.679, 0.036, 0.8584], ["O", 0.3565, 0.2726, 0.7023], ["Hf", 0.547, 0.6691, 0.7584], ["O", 0.8193, 0.8186, 0.8678], ["O", 0.0346, 0.0738, 0.5143], ["O", 0.4262, 0.6355, 0.7132], ["Hf", 0.8528, 0.6488, 0.8966], ["O", 0.8498, 0.8821, 0.9743], ["O", 0.7652, 0.349, 0.7988], ["O", 0.2894, 0.2119, 0.6089], ["Hf", 0.35, 0.8596, 0.8276], ["O", 0.0107, 0.6956, 0.6486], ["O", 0.525, 0.8335, 0.853], ["Hf", 0.8246, 0.9773, 0.9025], ["O", 0.6552, 0.3017, 0.7038], ["O", 0.4011, 0.0448, 0.6873], ["O", 0.561, 0.5803, 0.5105], ["O", 0.0056, 0.4703, 0.523], ["Hf", 0.218, 0.353, 0.74], ["O", 0.1913, 0.7553, 0.6943], ["Hf", 0.4946, 0.6397, 0.6512], ["O", 0.1178, 0.2582, 0.693], ["O", 0.9782, 0.9003, 0.6966], ["Hf", 0.9395, 0.2529, 0.7911], ["O", 0.2067, 0.5649, 0.962], ["Hf", 0.025, 0.511, 0.8338], ["Hf", 0.2428, 0.141, 0.6696], ["Hf", 0.0968, 0.8924, 0.6474], ["O", 0.2387, 0.8561, 0.7709], ["O", 0.6743, 0.6021, 0.8718], ["O", 0.3375, 0.3808, 0.7929], ["Hf", 0.1572, 0.6605, 0.9086], ["O", 0.2028, 0.9651, 0.8458], ["O", 0.8217, 0.1638, 0.9032], ["Hf", 0.6385, 0.1864, 0.8975], ["O", 0.2018, 0.2774, 0.5217], ["O", 0.3847, 0.3973, 0.4843], ["O", 0.8233, 0.3196, 0.6167], ["O", 0.8946, 0.8794, 0.4843], ["Hf", 0.1202, 0.0228, 0.7827], ["O", 0.9714, 0.0977, 0.7529], ["Hf", 0.0994, 0.7372, 0.7534], ["O", 0.693, 0.0219, 0.9504], ["Hf", 0.1381, 0.0884, 0.8901], ["O", 0.4636, 0.8678, 0.7634], ["O", 0.2682, 0.0209, 0.5414], ["O", 0.7157, 0.3573, 0.8963], ["O", 0.0445, 0.1318, 0.8299], ["O", 0.465, 0.5062, 0.8652], ["O", 0.4278, 0.0232, 0.8316], ["Hf", 0.6006, 0.9616, 0.8024], ["O", 0.7633, 0.465, 0.546], ["Hf", 0.3433, 0.8784, 0.7084], ["O", 0.0283, 0.2763, 0.5769], ["O", 0.6746, 0.7731, 0.7856], ["Hf", 0.5124, 0.1757, 0.7088], ["O", 0.0112, 0.8636, 0.7893], ["O", 0.1897, 0.9915, 0.7048], ["O", 0.8633, 0.4881, 0.6861], ["Hf", 0.957, 0.3311, 0.6673], ["O", 0.3661, 0.8748, 0.9804], ["O", 0.8895, 0.3149, 0.7303], ["Hf", 0.8953, 0.3289, 0.9109], ["O", 0.1844, 0.5084, 0.8712], ["O", 0.3079, 0.7262, 0.8794], ["O", 0.3344, 0.6395, 0.6289], ["Hf", 0.4347, 0.328, 0.5974], ["Hf", 0.8685, 0.3325, 0.5488], ["O", 0.6221, 0.1054, 0.475], ["O", 0.1995, 0.5001, 0.706], ["Hf", 0.8477, 0.7793, 0.7999], ["Hf", 0.3173, 0.5316, 0.8268], ["O", 0.1126, 0.0667, 0.6253], ["O", 0.8768, 0.1485, 0.671], ["O", 0.3666, 0.387, 0.9787], ["O", 0.5234, 0.7094, 0.9483], ["O", 0.273, 0.8803, 0.6266], ["Hf", 0.8483, 0.0051, 0.7132], ["O", 0.2193, 0.0371, 0.9481], ["O", 0.076, 0.443, 0.6334], ["O", 0.5023, 0.9818, 0.5936], ["O", 0.1153, 0.6103, 0.5785], ["O", 0.3069, 0.441, 0.581], ["Hf", 0.6206, 0.9076, 0.6391], ["Hf", 0.6628, 0.5958, 0.5661], ["O", 0.8739, 0.3789, 0.9812], ["O", 0.8116, 0.6378, 0.6116], ["O", 0.9576, 0.3417, 0.85], ["O", 0.1578, 0.6033, 0.7915], ["O", 0.8658, 0.602, 0.823], ["O", 0.8831, 0.334, 0.4755], ["Hf", 0.6328, 0.4319, 0.8419], ["Hf", 0.1753, 0.5993, 0.6516], ["O", 0.4992, 0.2377, 0.5473], ["O", 0.752, 0.2074, 0.5258], ["O", 0.7728, 0.9614, 0.7727]]}, "structure_after_r2scan": {"lattice_angstrom": [[11.229, 0.0, 0.0], [0.0, 11.229, 0.0], [0.0, 0.0, 29.854]], "sites_fractional": [["Ge", 0.9947, 0.9908, 0.47], ["Ge", 0.2736, 0.2964, 0.4749], ["Ge", 0.9707, 0.4607, 0.4666], ["Ge", 0.2114, 0.7066, 0.4914], ["Ge", 0.5063, 0.9978, 0.4603], ["Ge", 0.7347, 0.2296, 0.4673], ["Ge", 0.4843, 0.5095, 0.4675], ["Ge", 0.7849, 0.7696, 0.4758], ["Ge", 0.3616, 0.1292, 0.4261], ["Ge", 0.3535, 0.644, 0.4234], ["Ge", 0.8722, 0.1163, 0.4194], ["Ge", 0.8733, 0.6218, 0.4248], ["Si", 0.13, 0.3785, 0.4221], ["Si", 0.1416, 0.8669, 0.4266], ["Si", 0.6209, 0.3782, 0.4236], ["Si", 0.6333, 0.8623, 0.4231], ["Si", 0.2441, 0.9991, 0.3782], ["Si", 0.2495, 0.504, 0.3766], ["Si", 0.7467, 0.9921, 0.3761], ["Si", 0.7468, 0.4988, 0.3778], ["Ge", 0.0023, 0.2496, 0.3771], ["Ge", 0.006, 0.752, 0.3793], ["Ge", 0.497, 0.2508, 0.3783], ["Ge", 0.4999, 0.7466, 0.3772], ["Ge", 0.1264, 0.1236, 0.3291], ["Ge", 0.3736, 0.3764, 0.3291], ["Ge", 0.1264, 0.6236, 0.3291], ["Ge", 0.3736, 0.8764, 0.3291], ["Ge", 0.6264, 0.1236, 0.3291], ["Ge", 0.8736, 0.3764, 0.3291], ["Ge", 0.6264, 0.6236, 0.3291], ["Ge", 0.8736, 0.8764, 0.3291], ["Ge", 0.0014, 0.9986, 0.2811], ["Ge", 0.2486, 0.2514, 0.2811], ["Ge", 0.0014, 0.4986, 0.2811], ["Ge", 0.2486, 0.7514, 0.2811], ["Ge", 0.5014, 0.9986, 0.2811], ["Ge", 0.7486, 0.2514, 0.2811], ["Ge", 0.5014, 0.4986, 0.2811], ["Ge", 0.7486, 0.7514, 0.2811], ["Ge", 0.3736, 0.1236, 0.234], ["Ge", 0.3736, 0.6236, 0.234], ["Ge", 0.8736, 0.1236, 0.234], ["Ge", 0.8736, 0.6236, 0.234], ["Si", 0.1264, 0.3764, 0.234], ["Si", 0.1264, 0.8764, 0.234], ["Si", 0.6264, 0.3764, 0.234], ["Si", 0.6264, 0.8764, 0.234], ["Si", 0.2486, 0.9986, 0.1881], ["Si", 0.2486, 0.4986, 0.1881], ["Si", 0.7486, 0.9986, 0.1881], ["Si", 0.7486, 0.4986, 0.1881], ["Ge", 0.0014, 0.2514, 0.1881], ["Ge", 0.0014, 0.7514, 0.1881], ["Ge", 0.5014, 0.2514, 0.1881], ["Ge", 0.5014, 0.7514, 0.1881], ["Ge", 0.1264, 0.1236, 0.1411], ["Ge", 0.3736, 0.3764, 0.1411], ["Ge", 0.1264, 0.6236, 0.1411], ["Ge", 0.3736, 0.8764, 0.1411], ["Ge", 0.6264, 0.1236, 0.1411], ["Ge", 0.8736, 0.3764, 0.1411], ["Ge", 0.6264, 0.6236, 0.1411], ["Ge", 0.8736, 0.8764, 0.1411], ["Ge", 0.0007, 0.002, 0.0915], ["Ge", 0.2494, 0.2472, 0.0921], ["Ge", 0.0067, 0.4957, 0.0947], ["Ge", 0.2465, 0.752, 0.0927], ["Ge", 0.4985, 0.0032, 0.0921], ["Ge", 0.7459, 0.2545, 0.09], ["Ge", 0.5047, 0.5005, 0.0926], ["Ge", 0.7472, 0.7493, 0.0937], ["Ge", 0.3704, 0.123, 0.0417], ["Ge", 0.3722, 0.6216, 0.0475], ["Ge", 0.8677, 0.1209, 0.0424], ["Ge", 0.8803, 0.6212, 0.0506], ["Si", 0.1328, 0.3793, 0.046], ["Si", 0.1315, 0.8827, 0.0445], ["Si", 0.6306, 0.3902, 0.041], ["Si", 0.6217, 0.8744, 0.0472], ["Si", 0.268, 0.9787, 0.9942], ["Si", 0.2736, 0.4818, 0.0005], ["Si", 0.7654, 0.9634, 0.0016], ["Si", 0.7828, 0.4996, 0.9982], ["Ge", 0.9902, 0.2685, 0.0013], ["Ge", 0.9862, 0.7647, 0.0048], ["Ge", 0.4812, 0.2763, 0.9995], ["Ge", 0.4762, 0.7688, 0.0016], ["Hf", 0.7056, 0.2015, 0.6445], ["Hf", 0.3642, 0.1967, 0.8207], ["O", 0.5316, 0.126, 0.7714], ["O", 0.5987, 0.5169, 0.7784], ["O", 0.7689, 0.5895, 0.9568], ["O", 0.7566, 0.851, 0.6724], ["O", 0.0045, 0.858, 0.5879], ["O", 0.6999, 0.07, 0.5985], ["O", 0.4876, 0.9607, 0.5174], ["O", 0.4032, 0.6743, 0.8048], ["O", 0.6457, 0.0598, 0.6863], ["O", 0.2608, 0.2005, 0.8713], ["O", 0.9423, 0.506, 0.9026], ["O", 0.9805, 0.9997, 0.91], ["O", 0.0083, 0.7185, 0.9488], ["O", 0.5264, 0.2839, 0.8472], ["O", 0.5365, 0.2114, 0.95], ["O", 0.7856, 0.7122, 0.5311], ["Hf", 0.5075, 0.6862, 0.8852], ["O", 0.492, 0.8447, 0.6718], ["Hf", 0.3521, 0.8976, 0.5736], ["O", 0.9089, 0.6945, 0.7414], ["Hf", 0.1248, 0.4276, 0.573], ["O", 0.0657, 0.3799, 0.7829], ["Hf", 0.95, 0.6976, 0.5805], ["O", 0.5315, 0.5116, 0.6096], ["O", 0.5827, 0.756, 0.6015], ["O", 0.6432, 0.6302, 0.6998], ["O", 0.0235, 0.2461, 0.9437], ["O", 0.3115, 0.7706, 0.5283], ["Hf", 0.8212, 0.675, 0.6785], ["O", 0.5255, 0.2409, 0.6402], ["Hf", 0.7297, 0.4268, 0.7378], ["O", 0.2337, 0.1612, 0.7745], ["O", 0.0275, 0.6868, 0.8671], ["Hf", 0.5766, 0.1047, 0.5487], ["Hf", 0.1373, 0.1345, 0.566], ["O", 0.6611, 0.0463, 0.8582], ["O", 0.3446, 0.2753, 0.7032], ["Hf", 0.5354, 0.683, 0.7563], ["O", 0.8164, 0.8233, 0.8675], ["O", 0.0295, 0.081, 0.5152], ["O", 0.4029, 0.6769, 0.7115], ["Hf", 0.8491, 0.6554, 0.898], ["O", 0.8653, 0.8634, 0.9925], ["O", 0.7564, 0.3546, 0.8013], ["O", 0.2777, 0.2107, 0.6113], ["Hf", 0.3401, 0.8597, 0.8264], ["O", 0.9983, 0.6935, 0.6482], ["O", 0.5158, 0.8389, 0.8531], ["Hf", 0.8151, 0.9905, 0.8969], ["O", 0.6461, 0.3016, 0.7066], ["O", 0.3861, 0.048, 0.6921], ["O", 0.5509, 0.5912, 0.51], ["O", 0.9892, 0.4755, 0.5264], ["Hf", 0.2086, 0.3588, 0.7391], ["O", 0.1743, 0.7572, 0.6921], ["Hf", 0.4869, 0.6606, 0.6499], ["O", 0.1059, 0.2633, 0.6938], ["O", 0.9645, 0.9061, 0.6968], ["Hf", 0.9343, 0.256, 0.7926], ["O", 0.2125, 0.5641, 0.9632], ["Hf", 0.0188, 0.5131, 0.8354], ["Hf", 0.2288, 0.1378, 0.6722], ["Hf", 0.0821, 0.8929, 0.6486], ["O", 0.23, 0.8513, 0.77], ["O", 0.6689, 0.6099, 0.8738], ["O", 0.3275, 0.3851, 0.793], ["Hf", 0.1561, 0.6604, 0.9104], ["O", 0.1907, 0.9585, 0.8459], ["O", 0.8063, 0.173, 0.9013], ["Hf", 0.625, 0.2016, 0.8939], ["O", 0.2033, 0.2883, 0.5284], ["O", 0.3743, 0.4117, 0.4905], ["O", 0.811, 0.3267, 0.6183], ["O", 0.8873, 0.8855, 0.4878], ["Hf", 0.1093, 0.0215, 0.7809], ["O", 0.9585, 0.0998, 0.7543], ["Hf", 0.0894, 0.7361, 0.7524], ["O", 0.7155, 0.9936, 0.9522], ["Hf", 0.1316, 0.0814, 0.8893], ["O", 0.4576, 0.8715, 0.7636], ["O", 0.2547, 0.0156, 0.5467], ["O", 0.7051, 0.3685, 0.8968], ["O", 0.0338, 0.1282, 0.8313], ["O", 0.4579, 0.515, 0.8654], ["O", 0.4133, 0.0251, 0.8311], ["Hf", 0.5869, 0.9653, 0.8024], ["O", 0.7456, 0.4664, 0.5477], ["Hf", 0.3329, 0.8715, 0.7059], ["O", 0.017, 0.2786, 0.5791], ["O", 0.6635, 0.7748, 0.7875], ["Hf", 0.4989, 0.176, 0.71], ["O", 0.0024, 0.8624, 0.7892], ["O", 0.1723, 0.9931, 0.7088], ["O", 0.841, 0.4933, 0.688], ["Hf", 0.9438, 0.3364, 0.669], ["O", 0.365, 0.8747, 0.984], ["O", 0.883, 0.3238, 0.733], ["Hf", 0.8856, 0.3335, 0.9116], ["O", 0.1785, 0.5097, 0.8723], ["O", 0.3046, 0.7278, 0.88], ["O", 0.3273, 0.6761, 0.626], ["Hf", 0.4156, 0.334, 0.6022], ["Hf", 0.8565, 0.3386, 0.5507], ["O", 0.612, 0.112, 0.4775], ["O", 0.1964, 0.5063, 0.7047], ["Hf", 0.8378, 0.781, 0.7993], ["Hf", 0.3093, 0.5353, 0.8268], ["O", 0.0961, 0.0693, 0.6275], ["O", 0.8616, 0.158, 0.6735], ["O", 0.3695, 0.3846, 0.9823], ["O", 0.5191, 0.7124, 0.9492], ["O", 0.2662, 0.9035, 0.6339], ["Hf", 0.8343, 0.0106, 0.7136], ["O", 0.2122, 0.0311, 0.9494], ["O", 0.0498, 0.4524, 0.6341], ["O", 0.4891, 0.999, 0.5966], ["O", 0.1098, 0.6127, 0.5781], ["O", 0.2772, 0.453, 0.6057], ["Hf", 0.6192, 0.9191, 0.6368], ["Hf", 0.6505, 0.6019, 0.5662], ["O", 0.8671, 0.3821, 0.9833], ["O", 0.7971, 0.6431, 0.6119], ["O", 0.9535, 0.3425, 0.8516], ["O", 0.1471, 0.6056, 0.7923], ["O", 0.8616, 0.6074, 0.8244], ["O", 0.874, 0.3359, 0.4777], ["Hf", 0.6251, 0.4458, 0.842], ["Hf", 0.1762, 0.5998, 0.6481], ["O", 0.4811, 0.2491, 0.5503], ["O", 0.7397, 0.2142, 0.5281], ["O", 0.7615, 0.9641, 0.7734]]}, "definitions": "The barrier for holes is the channel's valence edge less the insulator's, and that for electrons is the insulator's conduction edge less the channel's. By our own rule, the glass's valence edge passes over one filled level for every 20 anions, which in oxides usually puts it 0.2 to 0.7 eV under the highest, and with nitrogen can put it further. Its conduction edge passes over up to as many empty levels that are spread over fewer than ten atoms.", "run_times": ["r²SCAN and HSE06 on the channel's crystal in our DFT code (8 atoms): 227 s on 16 vCPUs (AMD EPYC).", "melt, quench and vibrations of the glass with PET-MAD, 6 runs (99 atoms): 858 to 1,550 s each on 4 vCPUs (AMD EPYC, Intel Xeon).", "r²SCAN relaxation of the glass in our DFT code, 6 runs (99 atoms): 121 to 575 s each on 16 vCPUs (AMD EPYC, Intel Xeon).", "levels of the glass in our DFT code, once with HSE06 and twice with dielectric-dependent PBE0, 6 runs (99 atoms): 457 to 883 s each on 16 vCPUs (AMD EPYC, Intel Xeon).", "melt and quench of the insulator on the channel with PET-MAD, 10 runs (221 atoms): 556 to 1,309 s each on 16 vCPUs (AMD EPYC, Intel Xeon).", "r²SCAN relaxation of the stack in our DFT code, 10 runs (221 atoms): 280 to 416 s each on 16 vCPUs (AMD EPYC, Intel Xeon)."]}